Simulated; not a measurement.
{"formula": "Ba3PtSe2", "space_group": "Immm", "property": "Bader charges", "method": {"name": "r²SCAN+rVV10, with Bader's analysis of the density", "program": "our DFT code", "known_error": "In our tests on over 100 crystals, our DFT code's and VASP's mean charges of an element differed by 0.01 e in the median, and by about 0.3 e at most, in perchlorates, where our DFT code's match a calculation with all the electrons."}, "notes": ["A Bader charge is not an oxidation state: in a salt it's usually smaller, and in an alloy it also counts how the atoms share the space.", "Our own script averages the atoms' charges, and gives any maximum of the density on a bond between two like atoms of a non-metal or metalloid to those atoms.", "The values leave out spin–orbit coupling.", "The remaining notes are on the crystal's structure and ground state.", "The gap in r²SCAN+rVV10 is typically 20 to 30% too narrow, by our tests.", "With spin–orbit coupling a gap in r²SCAN+rVV10 is usually too narrow, so it needn't be nearer the real one than the gap without."], "values": {"mean_charges_e": {"Ba": 1.39, "Pt": -1.35, "Se": -1.42}, "mean_basin_volumes_Å3": {"Ba": 27.8, "Pt": 41.3, "Se": 41.8}}, "structure": {"cell": {"a": 4.607, "b": 6.529, "c": 13.842}, "sites": [["Ba", "2a", 0, 0, 0], ["Ba", "4i", 0, 0, 0.3384], ["Pt", "2d", 0.5, 0, 0.5], ["Se", "4j", 0.5, 0, 0.1685]], "relaxed_in": "r²SCAN+rVV10", "starting_structure": "a calculated one from the Alexandria database"}, "ground_state": {"method": "r²SCAN+rVV10", "program": "our DFT code", "energy_above_hull_meV_per_atom": 68, "magnetic_order": "none"}, "run_times": {"this_property": ["Our DFT code, r²SCAN+rVV10 single point with Bader charges (6 atoms, 200 k-points): 20 s on 4 vCPUs (AMD EPYC)."]}}